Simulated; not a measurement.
{"formula": "NdFe4Al8", "space_group": "I4/mmm", "property": "surface energy and work function", "of": {"face": "(1 1 0)", "terminations": ["half a plane of Al, with 2 Al at 0.74 Å and 2 Fe at 1.71 Å beneath it as cut", "half a plane of Al, with NdFe2 at 1.40 Å beneath it as cut"]}, "method": {"name": "r²SCAN on a slab", "program": "our DFT code", "known_error": "In our r²SCAN tests on four faces of Fe and Ni, work functions were 0.25 to 1.0 eV too low, and Fe's mean surface energy matched measurement; other magnets' are untested."}, "notes": ["The slab was started in the crystal's magnetic order, and no other was tried at the face.", "The surface stress is rough: in our test on one face of a metal, it went from 0.8 to 1.9 N/m with the mesh and the thickness.", "The moments are sizes, for each element's outermost atoms, however deep those lie. Each is within a sphere whose radius is about 0.4 of its atom's shortest bond, so a change in that bond at the face changes the value by that alone.", "The cut leaves half of one plane on each side, and a face that ends in a whole plane can have very different values.", "The cut breaks 25.6 Fe–Al (2.54 to 2.66 Å), 16.0 Al–Al (2.71 to 2.81 Å), 12.8 Nd–Al (3.03 to 3.20 Å) and 6.4 Nd–Fe (3.36 Å) bonds per nm², for the two new faces together.", "The slab's two sides differ, so its energy and stress are their means, and any pair of numbers is in the order of the terminations.", "The slab is bare and stoichiometric. A learned potential (PET-OMat) chose its cut and starting positions, from which r²SCAN relaxed it, with its middle held. A reconstruction may have been missed, and no other thickness was tried.", "The remaining notes are on the crystal's structure and ground state.", "Nd is calculated as trivalent, with its 4f electrons held in the core, so their moment and levels are left out. Its PAW file is pslibrary's, regenerated with an added f projector that was set by agreement with VASP.", "r²SCAN can give a metal moments that are too large, or that the real one lacks, and can choose the wrong order."], "caution": "The crystal's structure or ground state is in some doubt; see the notes after the results.", "structure": {"cell": {"a": 8.807, "c": 5.01}, "sites": [["Nd", "2a", 0, 0, 0], ["Fe", "8f", 0.25, 0.25, 0.25], ["Al", "8i", 0.3437, 0, 0], ["Al", "8j", 0.2745, 0.5, 0]], "relaxed_in": "r²SCAN", "starting_structure": "a calculated one from the Materials Project", "slab": {"atoms": 52, "thickness_A": 12.5, "surface_cell": {"a": 6.71, "b": 9.76, "gamma": 72.3}}}, "values": {"mean_surface_energy_J_per_m2": 1.93, "work_function_eV": [4.21, 3.87], "mean_tensile_surface_stress_averaged_over_directions_N_per_m": 1.4, "outer_atoms_move_out_from_slab_middle_A": [{"Al": -0.12}, {"Al": -0.1}], "moment_within_spheres_of_topmost_atoms_μB": [{"Fe": 2.4}, {"Fe": {"least": 2.45, "greatest": 2.79}}], "their_moment_within_spheres_in_the_crystal_μB": [{"Fe": 2.09}, {"Fe": 2.09}]}, "ground_state": {"method": "r²SCAN", "program": "our DFT code", "energy_above_hull_meV_per_atom": 0, "magnetic_order_without_4f_moments": "ferromagnetic", "kind_of_order_is_decided_in_this_method": false}, "notes_on_the_results": {"notes": ["Another cut of this face gives 1.88 J/m², as the mean of its two sides.", "Another cut of this face gives 1.98 J/m².", "The remaining notes are on the crystal's structure and ground state.", "The magnetic order is undecided, since the lowest states are too close to rank with confidence."]}, "run_times": {"this_property": ["The learned potential PET-OMat, first guess at the structure, which DFT may not use (13 atoms): 9 s on 4 vCPUs (AMD EPYC).", "The learned potential PET-OMat, screening and relaxations of candidate slabs, 3 runs (at most 96 atoms): from 52 s (1 face) to 2.5 min (12 faces) on 16 vCPUs, summing to 4.5 min.", "Our DFT code, r²SCAN relaxation in a fixed cell, 6 runs (spin-polarised, cell with vacuum): from 69 s (26 atoms, 64 k-points, 5 steps) to 4.0 min (52 atoms, 24 k-points, 6 steps) on 16 vCPUs (AMD EPYC), summing to 14 min.", "Our DFT code, r²SCAN single point, 9 runs (spin-polarised): from 15 s (13 atoms, 11×11×11 k-mesh) to 7.4 min (52 atoms, 54 k-points, cell with vacuum) on 16 vCPUs (AMD EPYC), summing to 22 min.", "Our DFT code, r²SCAN single point, 2 runs (13 atoms, spin-polarised): 2.6 min (1,215 k-points) and 12 min (1,155 k-points) on 4 vCPUs (Intel Xeon).", "Together these used 12 vCPU-hours.", "These runs were for 6 cuts of its faces together."]}}